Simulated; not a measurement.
{"formula": "K3Cr11S18", "space_group": "C2/m", "property": "refractive index and optical absorption", "method": {"name": "r²SCAN by independent particles, moved to HSE06's gap, without excitons, local fields, phonons or spin–orbit coupling", "program": "dft", "known_error": "We have no test on magnets, and in our tests on 54 other crystals with direct gaps over 1.2 eV, it missed the refractive index measured below the gap by 3% on average."}, "notes": ["In a magnet one shift for all transitions is crude, and those within an ion's own shell, which colour many such crystals, are missing.", "HSE06 can open a false gap in a magnetic chalcogenide, pnictide or intermetallic compound of V, Cr, Fe, Co or Ni that is really a metal, or make a real gap far too wide: in one of our tests three times the measured one.", "The onsets share the error of HSE06's gap. In our tests on 44 magnetic insulators of 3d metals, HSE06 missed the measured gap, mostly an edge of absorption, by 0.7 eV on average, and was usually too wide.", "The remaining notes are on the crystal's structure and ground state.", "r²SCAN can choose the wrong magnetic order, or give one to a crystal that really has none."], "caution": "The crystal's structure or ground state is in some doubt; see the notes after the results.", "values": {"refractive_index_at_long_wavelengths": 2.79, "electronic_permittivity": 7.77, "refractive_index_at_589_nm": 3.18, "refractive_index_at_589_nm_by_polarisation": {"at 23° from c": 3.08, "at 13° from a": 3.15, "along b": 3.31}, "birefringence_at_long_wavelengths": 0.15, "birefringence_at_589_nm": 0.223, "abbe_number": null, "onset_of_direct_absorption_at_1_per_μm_eV": 2.44, "onset_above_band_gap_eV": 0.35, "onset_of_direct_absorption_at_10_per_μm_eV": 2.59, "direct_absorption_at_589_nm_per_μm": 0, "efficiency_of_an_ideal_solar_cell_0.5_μm_thick_by_direct_absorption_percent": 11.8}, "structure": {"cell": {"a": 21.28, "b": 3.508, "c": 16.439, "beta": 99.82}, "sites": [["K", "2a", 0, 0, 0], ["K", "4i", 0.3046, 0, 0.4074], ["Cr", "2d", 0, 0.5, 0.5], ["Cr", "4i", 0.0308, 0, 0.7527], ["Cr", "4i", 0.0899, 0, 0.3663], ["Cr", "4i", 0.2079, 0, 0.0713], ["Cr", "4i", 0.3328, 0, 0.1792], ["Cr", "4i", 0.3488, 0, 0.7761], ["S", "4i", 0.076, 0, 0.2178], ["S", "4i", 0.0787, 0, 0.5075], ["S", "4i", 0.1357, 0, 0.7266], ["S", "4i", 0.2064, 0, 0.9241], ["S", "4i", 0.2267, 0, 0.2183], ["S", "4i", 0.3327, 0, 0.6239], ["S", "4i", 0.3657, 0, 0.9259], ["S", "4i", 0.4379, 0, 0.1512], ["S", "4i", 0.4955, 0, 0.6469]], "relaxed_in": "r²SCAN", "starting_structure": "a calculated one from the Materials Project"}, "ground_state": {"method": "r²SCAN", "program": "dft", "energy_above_hull_meV_per_atom": 0, "magnetic_order": "antiferromagnetic"}, "notes_on_the_results": {"notes": ["Every transition is moved up by 0.89 eV, which makes the least direct gap 2.31 eV, as in HSE06. The band gap in HSE06 is 2.10 eV, and without phonons nothing is absorbed between the two.", "The transition across r²SCAN's least direct gap is forbidden or nearly so: its Kane energy 2|p|²/m is under 0.01 eV. The first transition at that point whose mean Kane energy is 1 eV or more lies 1.03 eV higher.", "The polarisations' onsets lie close together: their spread, from where one reaches 1 per μm to where all do, is 0.07 eV.", "Up to 9 eV, the mean ε₂, smoothed by 0.1 eV, has peaks of 8.6 at 3.5 eV and 8.8 at 5.1 eV.", "The mean index rises by 0.7805 from 656 to 486 nm, for an Abbe number of 2.8, which doesn't count, since the crystal absorbs at or near those wavelengths.", "Sunlight (AM1.5G) offers 12.5 mA/cm² above the band gap of 2.10 eV, of which a film 500 nm thick on a mirror, with no reflection at its front, absorbs 7.2 by direct transitions. With only the radiative loss of a perfect absorber with that gap, a film's efficiency would be 11.8%.", "The remaining notes are on the crystal's structure and ground state.", "Without a U, the gap in r²SCAN of a compound with moments on an open d shell can be several times too narrow."]}, "run_times": {"this_property": ["HSE06 single point with band energies (64 atoms, 5 k-points, bands at 3 k-points, spin-polarised): 1.7 min on 32 vCPUs (AMD EPYC).", "r²SCAN single point with independent-particle optics (64 atoms, 48 k-points, 633 bands, k·p interpolation between the k-points, spin-polarised): 9.6 min on 16 vCPUs (AMD EPYC).", "r²SCAN single point with independent-particle optics (64 atoms, 48 k-points, 1 k-point for the optics, 197 empty bands, spin-polarised): 8.6 min on 16 vCPUs (AMD EPYC).", "Together these used 5.8 vCPU-hours."]}}